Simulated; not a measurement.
{"guest": "F", "face": "Mo(110)", "about": "F on the face and between the atoms under it. That bears on whether it gathers at the face of a growing film of Mo, or is buried in it. The face was cut from the crystal with a = 3.15 Å.", "coverage": "1 F atom in the cell, or 1.8 on each nm²", "method": "Plane-wave PAW DFT in VASP 6.6.1, with its usual datasets at 450 eV. rev-vdW-DF2 made the structures, from the proposals of the learned potential PET-MAD. RPBE, BEEF-vdW and r²SCAN+rVV10 are single points on those, with all lengths scaled to each one's own lattice. The face is an ideal one, in a small cell with no other defect, and energies are electronic unless they say otherwise. The slab is Mo48, 11.1 Å thick with its lowest 16 atoms held, in a cell of 0.56 nm² by 24.6 Å. Its k-mesh is 3×3 for structures and 5×5 for energies, which are extrapolated from a Gaussian smearing of 0.2 eV, and have a dipole correction. The slab's runs have no spin, and each state was tested for a magnet from one start in rev-vdW-DF2. Against rev-vdW-DF2's, lengths are +0.9% in RPBE, +0.6% in BEEF-vdW, +0.0% in r²SCAN+rVV10. A depth is measured from the surface that a ball of radius 4 Å traces as it rolls over the film's nuclei. An atom is on the face where that is negative, shallow down to 2.15 Å, and deep from there to 4.3 Å.", "search": "PET-MAD relaxed 59 starts of the atom, on the face and under it, and found 6 minima that leave the other atoms on their sites. DFT relaxed the lowest few of each zone, and also started in up to three shallow holes where PET-MAD has no minimum. A zone's state is the lowest that ended there. Any structure in which whole planes of the film had slid was set aside, even if lower, since these values are for the unfaulted film. PET-MAD then tried 3 bands between near minima, and 48 pushes of the atom. A top is the highest saddle that DFT converged on the lowest route that was found between two states, and was followed down on both sides. A route may begin at any site on the face whose depth is less than −0.8 Å, since moves along the face are taken to be easier. A lower state or route may exist, and a hop this near the face needn't have the bulk's barrier.", "known_errors": ["Our check against measurements, mostly quoted ones, had only lone atoms in pure metals, with no halogen and only two on a lattice site. It added the interstitials' zero-point energies. For the deepest H's energy against the enthalpy of solution in the bulk, in 14 cases (H), rev-vdW-DF2 was off by a mean 0.11 eV (24% of their mean size), and by 21% in the changes between them, which met our mark. The first figure is 42% in RPBE, 52% in BEEF-vdW and 23% in r²SCAN+rVV10. For the face's state against the deepest, beside the enthalpy of segregation, in 15 cases (C, S, Si and H), rev-vdW-DF2 was off by a mean 0.29 eV (23% of their mean size), and by 56% in the changes between them, which missed our mark. The first figure is 25% in RPBE, 25% in BEEF-vdW and 30% in r²SCAN+rVV10. Those on a lattice site were off by 0.70 eV (50%) and 0.75 eV (79%), against measurements that we had marked beforehand as weak.", "For the barriers against measured ones, most of which are of diffusion in the bulk and were set beside the inner hop's, in 15 cases (C, H, N and O), rev-vdW-DF2 was off by a mean 0.24 eV (18% of their mean size), and by 34% in the changes between them, which missed our mark. The first figure is 17% in RPBE, 19% in BEEF-vdW and 19% in r²SCAN+rVV10.", "In random samples, the differences between a case's states and tops moved by a mean 0.01 eV (1% of their mean size) and at most 0.10 eV, in 174 cases, with two more k-points each way in rev-vdW-DF2. Lone atoms' formation energies then moved by a mean 0.01 eV (1% of their mean size) and at most 0.14 eV, in 171 cases. The Bader charges' grid wasn't tested.", "Our DFT code, a second code with its own datasets, differed on the energies between states and tops by a mean 0.02 eV (1% of their mean size) and at most 0.14 eV, in 122 cases, and in r²SCAN+rVV10 by a mean 0.02 eV (1% of their mean size) and at most 0.15 eV, in 122 cases. It didn't repeat the formation energies.", "On lattice sites, a larger slab moved those differences in rev-vdW-DF2 by a mean 0.11 eV (13% of their mean size) and at most 0.53 eV, in 18 cases, and the formation energies by a mean 0.09 eV (5% of their mean size) and at most 0.59 eV, in 20 cases.", "Between the atoms, a larger slab moved those differences in rev-vdW-DF2 by a mean 0.08 eV (4% of their mean size) and at most 0.37 eV, in 9 cases, and the formation energies by a mean 0.05 eV (4% of their mean size) and at most 0.20 eV, in 9 cases.", "With three times the starts, on the same potential, 1 of 119 states and 1 of 15 tops were new or over 0.05 eV lower."], "states": {"on the face": {"formation_energy_eV": {"from": "HF less ½ H2, in the gas", "rev-vdW-DF2": -1.35, "RPBE": -1.01, "BEEF-vdW": -1.29, "r²SCAN+rVV10": -1.54, "range": "0.53 eV, 41% of their mean size", "signs": "agree"}, "in_rev-vdW-DF2": {"depth_Å": -1.83, "height_over_the_clean_face's_outermost_atoms_Å": 1.5, "nearest_neighbours_Å": {"Mo": [2.16, 2.28, 2.28]}, "bader_charge_e": -0.73, "largest_move_of_a_film_atom_Å": 0.09, "strain_energy_of_the_film_without_its_guests_on_the_structures_mesh_eV": 0.11, "wavenumbers_cm-1": "173 208 355", "it_and_its_neighbours_Å": "F 0.00 0.00 1.50; Mo -0.91 -1.28 0.02; Mo -0.86 1.55 0.05; Mo 1.74 -0.29 0.05"}}, "shallow": "No minimum was found that leaves the other atoms on their sites. DFT's starts there ended 2 on the face.", "deep": {"formation_energy_eV": {"from": "HF less ½ H2, in the gas", "rev-vdW-DF2": 3.92, "RPBE": 4.39, "BEEF-vdW": 4.07, "r²SCAN+rVV10": 3.88, "range": "0.51 eV, 13% of their mean size", "signs": "agree"}, "energy_over_that_on_the_face_eV": {"rev-vdW-DF2": 5.27, "RPBE": 5.4, "BEEF-vdW": 5.36, "r²SCAN+rVV10": 5.43, "range": "0.16 eV, 3% of their mean size", "signs": "agree"}, "in_rev-vdW-DF2": {"depth_Å": 3.5, "height_over_the_clean_face's_outermost_atoms_Å": -3.66, "nearest_neighbours_Å": {"Mo": [2.04, 2.04, 2.05, 2.06]}, "bader_charge_e": -0.81, "largest_move_of_a_film_atom_Å": 0.44, "strain_energy_of_the_film_without_its_guests_on_the_structures_mesh_eV": 2.12, "wavenumbers_cm-1": "360 523 531", "it_and_its_neighbours_Å": "F 0.00 0.00 -3.66; Mo 1.13 -1.53 -4.41; Mo -1.82 0.55 -4.41; Mo -0.33 -0.46 -1.69; Mo 1.10 1.56 -4.41"}}}, "barriers": {"rates": "By transition-state theory for one atom, at kT/h over the highest in free energy of the top and the two states, with no tunnelling or count of equivalent paths. Only that atom vibrates, harmonically and as in rev-vdW-DF2, with modes under 50 cm⁻¹ raised to that. At a top it has the two modes across its own motion.", "°C": [200, 300, 400], "from the face to the deep state": {"route": "PET-MAD's route has 1 saddle.", "inward": {"barrier_eV": {"rev-vdW-DF2": 6.11, "RPBE": 6.24, "BEEF-vdW": 6.18, "r²SCAN+rVV10": 6.35, "range": "0.24 eV, 4% of their mean size"}, "rev-vdW-DF2_zero_point_change_to_the_top_eV": 0.02, "rev-vdW-DF2_prefactor_at_300_°C_per_s": "1.8e+12", "log10_rate_constant_per_s": {"rev-vdW-DF2": [-53.1, -41.7, -33.7], "RPBE": [-54.4, -42.8, -34.6], "BEEF-vdW": [-53.8, -42.3, -34.2], "r²SCAN+rVV10": [-55.6, -43.8, -35.5], "range": [2.5, 2.1, 1.8]}}, "outward": {"barrier_eV": {"rev-vdW-DF2": 0.84, "RPBE": 0.84, "BEEF-vdW": 0.82, "r²SCAN+rVV10": 0.92, "range": "0.10 eV, 12% of their mean size"}, "rev-vdW-DF2_zero_point_change_to_the_top_eV": -0.02, "rev-vdW-DF2_prefactor_at_300_°C_per_s": "6.9e+12", "log10_rate_constant_per_s": {"rev-vdW-DF2": [4.1, 5.6, 6.7], "RPBE": [4.0, 5.6, 6.7], "BEEF-vdW": [4.3, 5.8, 6.9], "r²SCAN+rVV10": [3.2, 4.9, 6.1], "range": [1.1, 0.9, 0.8]}}, "top_in_rev-vdW-DF2": {"depth_Å": 1.84, "height_over_the_clean_face's_outermost_atoms_Å": -1.95, "nearest_neighbours_Å": {"Mo": [1.98, 1.98, 2.03, 2.39]}, "bader_charge_e": -0.81, "largest_move_of_a_film_atom_Å": 0.41, "strain_energy_of_the_film_without_its_guests_on_the_structures_mesh_eV": 2.52, "wavenumbers_cm-1": "472 644", "it_and_its_neighbours_Å": "F 0.00 0.00 -1.95; Mo -1.18 1.59 -2.07; Mo 1.89 -0.58 -2.07; Mo -1.17 -1.65 -2.16; Mo 0.42 0.59 0.32"}, "minima_on_its_two_sides_in_rev-vdW-DF2": {"outer": {"is": "on the face", "depth_Å": -1.81, "eV_against_the_top_on_the_structures_mesh": -6.12}, "inner": {"is": "deep", "depth_Å": 2.59, "eV_against_the_top_on_the_structures_mesh": -0.65}}}}, "run_times": ["rev-vdW-DF2 single points on a crystal at several volumes in VASP (1 atoms): 353 s on 16 vCPUs (AMD EPYC).", "RPBE single points on a crystal at several volumes in VASP (1 atoms): 25 s on 16 vCPUs (AMD EPYC).", "BEEF-vdW single points on a crystal at several volumes in VASP (1 atoms): 420 s on 16 vCPUs (AMD EPYC).", "r²SCAN+rVV10 single points on a crystal at several volumes in VASP (1 atoms): 94 s on 16 vCPUs (AMD EPYC).", "a search with the learned potential PET-MAD, 5 runs (48 to 49 atoms): 19 to 474 s each on 16 vCPUs (AMD EPYC, Intel Xeon).", "rev-vdW-DF2 relaxation of a slab in VASP, with the learned potential PET-MAD choosing the steps, 11 runs (48 to 49 atoms): 748 to 4,093 s each on 16 vCPUs (AMD EPYC, Intel Xeon).", "rev-vdW-DF2 single point on a slab in VASP, with Bader's charges by critic2, 7 runs (48 to 49 atoms): 745 to 1,188 s each on 16 vCPUs (AMD EPYC).", "RPBE, BEEF-vdW and r²SCAN+rVV10 single points on a slab in VASP, 4 runs (48 to 49 atoms): 3,034 to 5,121 s each on 16 vCPUs (AMD EPYC).", "rev-vdW-DF2 test for spin in VASP (48 atoms): 1,898 s on 16 vCPUs (AMD EPYC).", "rev-vdW-DF2 test for spin, force constants of a guest, and single point without it in VASP, 4 runs (49 atoms): 2,781 to 7,657 s each on 16 vCPUs (AMD EPYC, Intel Xeon).", "rev-vdW-DF2 search for a saddle in VASP, with the learned potential PET-MAD choosing the steps (49 atoms): 2,326 s on 16 vCPUs (AMD EPYC).", "rev-vdW-DF2 relaxations from a saddle's two sides in VASP, with the learned potential PET-MAD choosing the steps (49 atoms): 3,271 s on 16 vCPUs (Intel Xeon).", "rev-vdW-DF2 band between two minima in VASP, with the learned potential PET-MAD choosing the steps (49 atoms): 10,723 s on 32 vCPUs (Intel Xeon).", "rev-vdW-DF2 relaxation of a molecule, and its single points in four functionals, in VASP, 2 runs (2 atoms): 132 to 278 s each on 16 vCPUs (AMD EPYC, Intel Xeon)."]}